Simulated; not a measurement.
{"formula": "Zr4Ni2S", "space_group": "C2/m", "property": "plasma frequency and Fermi velocity", "method": {"name": "r²SCAN", "program": "The DFT code and BoltzTraP2 26.3.1", "known_error": "In our tests on 28 metals, its plasma frequencies missed the measured ones by 13% in the median and were mostly too high, most of all in the magnets Fe and FeSn, at 1.7 and 2.6 times the measured."}, "notes": ["BoltzTraP2 interpolated the bands from 1169 irreducible k-points. The sums over the Fermi surface are at 300 K, without spin–orbit coupling. The plasma frequency is Drude's, unscreened. All electrons are taken to have one mean free path λ, which isn't calculated. Correlations that make electrons heavier are left out."], "values": {"plasma_frequency_eV": 3.27, "rms_fermi_velocity_1e5_m_per_s": 3.5, "resistivity_times_mean_free_path_1e-16_ohm_m2": 17.0, "lowest_plasma_frequency_eV": 2.38, "highest_plasma_frequency_eV": 4.09, "resistivity_times_mean_free_path_along_best_axis_1e-16_ohm_m2": 11.7, "resistivity_times_mean_free_path_along_worst_axis_1e-16_ohm_m2": 27.8}, "structure": {"cell": {"a": 11.465, "b": 3.48, "c": 7.89, "beta": 125.41}, "sites": [["Zr", "4i", 0.0885, 0, 0.3828], ["Zr", "4i", 0.3129, 0, 0.9017], ["Ni", "4i", 0.3833, 0, 0.3313], ["S", "2a", 0, 0, 0]], "relaxed_in": "r²SCAN", "starting_structure": "a calculated one from the Alexandria database"}, "ground_state": {"method": "r²SCAN", "program": "dft", "energy_above_hull_meV_per_atom": 45, "magnetic_order": "none"}, "notes_on_the_results": {"notes": ["The plasma frequency is 4.09 eV along b, 3.12 along c and 2.38 normal to the bc plane, with a root mean square of 3.27. On their own k-mesh, these sums have 0.61 states per eV and atom at the Fermi level.", "The resistivity times λ is 11.7 × 10⁻¹⁶ Ω m² along b, 18.2 at 4° from c and 27.8 at 4° from the normal to the bc plane, with a harmonic mean of 17.0."]}, "run_times": {"this_property": ["r²SCAN single point with band energies, 5 runs (7 atoms, 375 k-points): from 10 s (bands at 182 k-points) to 17 s (bands at 1,169 k-points) on 16 vCPUs (AMD EPYC), summing to 65 s.", "BoltzTraP2, band interpolation and Boltzmann transport, 3 runs (7 atoms, 6 bands): from 3 s (182 irreducible k-points) to 7 s (1,169 irreducible k-points) on 4 vCPUs (Intel Xeon), summing to 13 s.", "Together these used 18 vCPU-minutes."]}}